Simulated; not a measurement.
{"formula": "La2AgAuGe2", "space_group": "P3m1", "property": "band gap", "method": {"name": "HSE06, without phonons or spin–orbit coupling, but for the values that name the coupling", "program": "dft", "known_error": "In our tests HSE06 closed several narrow gaps, of up to 0.3 eV, and an optical one of 0.75 eV. A zero can also be false where the real crystal has a lower symmetry."}, "values": {"band_gap_eV": 0.0, "band_gap_with_spin_orbit_eV": 0.0}, "structure": {"cell": {"a": 4.524, "c": 8.123}, "sites": [["La", "1a", 0, 0, 0], ["La", "1a", 0, 0, 0.4976], ["Ag", "1b", "1/3", "2/3", 0.7378], ["Au", "1c", "2/3", "1/3", 0.238], ["Ge", "1b", "1/3", "2/3", 0.2759], ["Ge", "1c", "2/3", "1/3", 0.7729]], "relaxed_in": "r²SCAN", "starting_structure": "a calculated one from the Open Quantum Materials Database"}, "ground_state": {"method": "r²SCAN", "program": "dft", "energy_above_hull_meV_per_atom": 2, "band_gap_eV": 0.0, "band_gap_with_spin_orbit_eV": 0.0, "magnetic_order": "none"}, "notes_on_the_results": {"notes": ["The valence and conduction bands overlap, by at least 0.46 eV.", "When HSE06 is made self-consistent with spin–orbit coupling, any gap is still under 0.05 eV."]}, "run_times": {"this_property": ["HSE06 single point with band energies (6 atoms, 144 k-points, bands at 6 k-points): 2.0 min on 16 vCPUs (AMD EPYC).", "HSE06+SOC single point with band energies (6 atoms, 144 k-points, bands at 1 k-point): 9.2 min on 16 vCPUs (AMD EPYC).", "Together these used 3.0 vCPU-hours."]}}